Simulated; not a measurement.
{"material": "amorphous Al₄₇B₃₄Si₁₉ oxynitride with 5% N", "nominal_atomic_percent": {"Al": 18.39, "B": 13.3, "N": 3.04, "O": 57.83, "Si": 7.43}, "how_its_cells_were_made": "The learned potential PET-MAD-S 1.6 cooled 6 melts of about 98 atoms (starting temperature 3200 to 4300 K) at 89 to 120 K/ps, with its pressure corrected to DFT's, to 45% of their starting temperature, and then to 300 K in a few ps. VASP, in r²SCAN+rVV10 without spin, then relaxed each glass's atoms and volume at 0 K. Springs kept the hot anions from pairing. So fast a quench leaves more disorder than a real glass has, and the composition may really crystallise or unmix.", "cell": "Number 2 of 6. One cell's values scatter about the glass's.", "atoms_in_the_cell": {"Al": 18, "B": 13, "N": 3, "O": 58, "Si": 8}, "structure": {"method": "A learned potential's quench, last relaxed in r²SCAN+rVV10 by our DFT code.", "cubic_cell_side_angstrom": 10.35, "positions_angstrom": {"Al": [[4.9, 7.02, 4.39], [2.48, 7.84, 1.06], [8.99, 1.43, 2.99], [1.38, 6.54, 3.24], [5.85, 8.3, 1.9], [10.31, 9.94, 0.51], [5.47, 7.76, 9.61], [0.85, 4.93, 1.04], [10.0, 0.94, 7.92], [8.78, 6.05, 8.01], [4.53, 0.74, 6.61], [7.15, 4.47, 5.1], [4.02, 9.99, 10.12], [1.86, 2.91, 2.8], [3.66, 5.32, 6.37], [6.78, 9.17, 6.53], [0.56, 7.93, 5.98], [1.61, 2.58, 10.02]], "B": [[1.26, 0.15, 3.66], [6.94, 6.43, 6.35], [4.36, 4.13, 3.82], [2.42, 1.98, 7.79], [9.88, 10.24, 5.3], [4.35, 8.05, 7.15], [3.02, 8.76, 3.9], [9.8, 7.17, 1.57], [7.87, 1.42, 0.97], [6.94, 9.91, 3.84], [2.11, 0.46, 1.36], [6.78, 1.65, 5.06], [8.22, 7.84, 10.32]], "N": [[5.39, 1.56, 8.05], [8.25, 4.54, 3.6], [7.71, 2.4, 1.97]], "O": [[1.72, 7.91, 9.77], [2.81, 10.14, 8.9], [5.59, 1.05, 5.26], [1.61, 8.69, 7.11], [4.24, 8.76, 4.36], [1.13, 1.94, 8.26], [5.63, 9.69, 9.45], [4.0, 5.27, 4.56], [6.77, 4.86, 1.25], [4.69, 4.17, 7.19], [5.52, 6.93, 2.8], [6.94, 9.01, 4.82], [4.17, 7.75, 8.43], [2.03, 3.49, 1.15], [8.53, 7.31, 9.16], [10.29, 2.66, 3.28], [0.11, 9.87, 9.0], [10.24, 0.26, 3.91], [7.2, 1.17, 10.17], [10.29, 7.45, 2.77], [3.41, 3.25, 3.53], [3.45, 0.62, 1.05], [2.01, 6.19, 1.42], [6.93, 7.99, 0.46], [8.03, 4.58, 9.28], [2.67, 7.78, 3.0], [7.66, 0.83, 4.19], [1.96, 9.58, 4.35], [2.06, 4.98, 6.93], [4.15, 7.06, 6.21], [3.12, 2.74, 8.81], [4.93, 9.31, 6.79], [1.88, 1.06, 2.82], [1.22, 6.56, 5.05], [7.23, 2.8, 5.56], [9.75, 5.97, 0.95], [9.62, 8.96, 5.5], [7.72, 5.34, 6.71], [0.8, 4.8, 3.01], [0.14, 3.71, 10.13], [5.92, 6.11, 9.39], [6.95, 7.53, 7.09], [6.31, 6.13, 5.19], [7.51, 10.25, 7.71], [1.11, 1.11, 0.51], [6.52, 9.76, 2.59], [9.28, 8.33, 0.82], [5.76, 3.96, 3.56], [9.99, 4.63, 7.85], [9.0, 0.58, 1.34], [9.96, 0.86, 6.2], [8.96, 2.16, 8.58], [2.96, 1.51, 6.67], [10.06, 6.69, 6.91], [10.24, 4.29, 5.39], [1.5, 9.45, 1.43], [4.3, 8.35, 0.7], [5.51, 3.59, 9.72]], "Si": [[9.85, 4.15, 3.84], [7.11, 3.89, 2.48], [1.63, 9.05, 8.66], [6.53, 0.59, 8.82], [6.53, 4.81, 10.02], [0.59, 5.33, 6.42], [4.76, 3.08, 8.39], [9.35, 3.64, 8.96]]}}, "density": {"method": "The volume that VASP's r²SCAN+rVV10 gave after the learned potential's quench.", "known_error": "It was 4% from the measured density (root mean square) in 45 oxide glasses and dense films.", "g_per_cm3": 2.73}, "thermal_conductivity": {"method": "Calculated by the harmonic theory of Allen and Feldman, in r²SCAN+rVV10 without spin, by our plane-wave PAW DFT code. That relaxed the cell's atoms again at its volume, to 0.003 eV/Å, and found its force constants by perturbation theory, at 500 eV and Γ. They were interpolated to 4×4×4 wavevectors, with the long-ranged forces of the Born charges. A mode's diffusivity sums its couplings to the others by the heat flux, and we gave that sum's delta function a Gaussian's standard deviation of 1.7 meV, which is four spacings of the lower half of the modes. The modes have Bose–Einstein statistics, and the structure is frozen at every temperature. Anharmonicity, the long free paths of sound waves, any electrons' heat and a film's interfaces are left out.", "known_error": "It usually reads low, and it failed its check on films. For about 55 bulk oxide glasses at room temperature, it gave a median 0.8 of the measured value, and 0.65 to 1.1 for eight in ten. About a quarter of those were measured as diffusivities, which we multiplied by our own heat capacities. For 19 oxide and nitride films the median was 0.8 too, but that range was 0.5 to 1.6, and it predicted the changes between one laboratory's films no better than assuming none. In–Zn and In–Ga–Zn oxides read 0.45 to 0.75, and no oxide of Hf or Zr could be checked. Other temperatures are nearly unchecked, and the cold values can be much lower still, as Si₃N₄'s was at 100 K.", "at_300_k_w_per_m_k": 1.05, "along_x_y_and_z_at_300_k_w_per_m_k": [0.966, 1.08, 1.09], "by_temperature_w_per_m_k": {"100 K": 0.462, "150 K": 0.682, "200 K": 0.842, "250 K": 0.96, "300 K": 1.05, "400 K": 1.16, "500 K": 1.23, "600 K": 1.28}}, "dielectric_response": {"method": "Perturbation theory in r²SCAN+rVV10 by our DFT code, on a shifted 2×2×2 mesh, with the ions' part from the harmonic modes at Γ. One soft mode can dominate that part in a cell.", "known_error": "These weren't themselves checked against measurements. In 356 oxide cells both constants were a median 2% above those of a method in VASP, whose static constant erred by about 25% against measured oxides. That one was 1.6 to 1.8 times too high for five of nine films with much La or Zr, and only 0.4 to 0.6 of the four highest measured constants, those of Nb₂O₅, SrTa₂O₆, LaLuO₃ and a bismuth borate.", "electronic_dielectric_constant": 2.63, "static_dielectric_constant": 6.85, "mean_born_charges_e": {"Al": 2.83, "B": 2.19, "N": -2.06, "O": -1.72, "Si": 3.27}}, "run_times": ["r²SCAN+rVV10 relaxation, perturbation theory with a field and Allen–Feldman sums in our DFT code (100 atoms): 337 s on 16 vCPUs (AMD EPYC)."]}